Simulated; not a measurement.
{"formula": "HfZrNiP", "space_group": "P2_1/m", "property": "Bader charges", "method": {"name": "r²SCAN, with Bader's analysis of the density", "program": "our DFT code", "known_error": "In our tests on over 100 crystals, our DFT code's and VASP's mean charges of an element differed by 0.01 e in the median, and by about 0.3 e at most, in perchlorates, where our DFT code's match a calculation with all the electrons."}, "notes": ["A Bader charge is not an oxidation state: in a salt it's usually smaller, and in an alloy it also counts how the atoms share the space.", "Our own script averages the atoms' charges, and gives any maximum of the density on a bond between two like atoms of a non-metal or metalloid to those atoms.", "Electrons between the atoms, as in an electride, count as an atom's unless the density has a maximum there.", "The values leave out spin–orbit coupling."], "values": {"mean_charges_e": {"Hf": 1.56, "Zr": 1.47, "Ni": -1.36, "P": -1.66}, "mean_basin_volumes_Å3": {"Hf": 14.2, "Zr": 14.6, "Ni": 17.1, "P": 19.7}}, "structure": {"cell": {"a": 5.189, "b": 3.606, "c": 7.446, "beta": 109.66}, "sites": [["Hf", "2e", 0.2212, 0.25, 0.4293], ["Zr", "2e", 0.7157, 0.25, 0.9257], ["Ni", "2e", 0.6479, 0.25, 0.2966], ["P", "2e", 0.1426, 0.25, 0.7869]], "relaxed_in": "r²SCAN", "starting_structure": "a calculated one, made by putting other elements into a structure from the Materials Project or the Crystallography Open Database and relaxing it with the learned potential PET-OMat"}, "ground_state": {"method": "r²SCAN", "program": "our DFT code", "energy_above_hull_meV_per_atom": 0, "magnetic_order": "none"}, "run_times": {"this_property": ["Our DFT code, r²SCAN single point with Bader charges (8 atoms, 672 k-points): 19 s on 16 vCPUs (AMD EPYC)."]}}